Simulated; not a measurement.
{"formula": "ZrSe2", "space_group": "P-6m2", "property": "one free layer's structure and bands, and the energy to peel it off the crystal", "of": {"layer": "kind 2 of 3"}, "method": {"name": "r²SCAN+rVV10, with HSE06 for the gap that is marked so", "program": "dft", "known_error": "In our tests its exfoliation energies lay within the wide scatter of measurements for three crystals and 35% under the one measurement for a fourth, the gaps of 11 monolayers were on average a fifth narrower than tunnelling spectra give on a substrate (which itself narrows them), and the ionisation energies of three dichalcogenides were within 0.15 eV of the usual values on a substrate, so that with the narrow gaps their affinities came out 0.4 to 0.6 eV too large, while wide-gap BN's ionisation energy was 1.5 eV too small. Those tests were all without HSE06."}, "notes": ["The layer's values leave out spin–orbit coupling.", "The crystal has layers of more than one kind, which stay unlike when they are free, so the energies and the spacing are their means.", "The shortest contact between the crystal's layers is Se–Se.", "The layer was relaxed with about 14 Å of vacuum between its images, keeping its symmetry, and wasn't tested for distortions or unstable vibrations. Its cell is converged to about 0.3% by its stress, with any steps made between relaxations in fixed cells.", "The space group and the ground state are the bulk crystal's, as are the sizes of the errors in the later notes, though their warnings about the method hold for the layer too."], "caution": "Some of these results are doubtful; see the notes after them.", "structure": {"free_layer": {"layer_group_in_its_standard_setting": "p-6m2", "cell": {"a": 3.692, "b": 3.692, "gamma": 120.0}, "columns": ["element", "x", "y", "height_Å"], "atoms": [["Zr", 0.3333, 0.6667, 0.0], ["Se", 0.0, 0.0, -1.675], ["Se", 0.0, 0.0, 1.675]], "relaxed_in": "r²SCAN+rVV10"}, "bulk_crystal": {"cell": {"a": 3.738, "c": 25.661}, "sites": [["Zr", "1a", 0, 0, 0], ["Zr", "1d", "1/3", "2/3", 0.5], ["Zr", "2i", "2/3", "1/3", 0.2518], ["Se", "2g", 0, 0, 0.1898], ["Se", "2g", 0, 0, 0.4352], ["Se", "2h", "1/3", "2/3", 0.3138], ["Se", "2i", "2/3", "1/3", 0.0648]], "relaxed_in": "r²SCAN+rVV10", "starting_structure": "a calculated one from the Open Quantum Materials Database"}}, "values": {"exfoliation_energy_meV_per_Å2": 16.7, "exfoliation_energy_meV_per_atom": 67, "exfoliation_energy_from_a_better_stacking_meV_per_Å2": 17.8, "layer_band_gap_eV": 1.08, "layer_gap_is_direct": false, "layer_least_direct_gap_eV": 1.36, "layer_valence_top_at": "a point 0.3 of the way from Γ to K", "layer_conduction_bottom_at": "a point 0.8 of the way from Γ to M", "layer_band_gap_hse06_eV": 1.52, "layer_ionisation_energy_eV": 6.66, "layer_electron_affinity_eV": 5.58, "layer_magnetic_order": "none", "layer_thickness_between_outermost_nuclei_Å": 3.35, "layer_strain_when_freed_percent": -1.2, "layer_spacing_in_the_crystal_Å": 6.42, "shortest_contact_between_layers_Å": 3.79}, "ground_state": {"method": "r²SCAN+rVV10", "program": "dft", "energy_above_hull_meV_per_atom": 92, "magnetic_order": "none"}, "notes_on_the_results": {"notes": ["By an estimate from runs of rigid layers, the crystal would gain 1.1 meV/Å² by sliding its layers to another stacking.", "Where the edges lie is less sure than the gap, since other valleys may come close.", "In HSE06, by the DFT code, at the same positions and without spin–orbit coupling, the layer's gap is 1.52 eV, indirect by 0.38 eV. The crystal's gap in HSE06 is 0.59 eV.", "The remaining notes are on the crystal's structure and ground state.", "The crystal's relaxation began in space group Amm2 with 12 atoms in the primitive cell, and ended within 0.03 Å of the higher symmetry of space group P-6m2.", "The crystal lies 92 meV per atom above another structure of this formula, one from the Materials Project in space group P-3m1.", "In r²SCAN+rVV10, a gap as narrow as this crystal's is often half the real one, or less."]}, "run_times": {"this_property": ["r²SCAN+rVV10 single point, 7 runs: from 3 s (3 atoms, 36 k-points, cell with vacuum) to 20 s (12 atoms, 162 k-points) on 4 vCPUs (AMD EPYC), summing to 44 s.", "r²SCAN+rVV10 single point, 7 runs (12 atoms, 162 k-points): 13 to 22 s each on 16 vCPUs, summing to 1.9 min.", "r²SCAN+rVV10 relaxation in a fixed cell, 9 runs (3 atoms, 81 k-points, cell with vacuum): from 4 s to 6 s (both of those: 4 steps) on 4 vCPUs (AMD EPYC), summing to 45 s.", "r²SCAN+rVV10 single point with band energies, 6 runs (3 atoms, cell with vacuum): from 6 s to 8 s (both of those: 36 k-points, bands at 53 k-points) on 4 vCPUs (AMD EPYC), summing to 43 s.", "HSE06 single point with band energies, 4 runs: from 12 s (3 atoms, 98 k-points, bands at 1 k-point, cell with vacuum) to 52 s (12 atoms, 60 k-points, bands at 6 k-points) on 16 vCPUs (AMD EPYC), summing to 1.7 min.", "Together these used 67 vCPU-minutes."]}}